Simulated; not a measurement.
{"formula": "Ca2In2O5", "space_group": "Pnma", "property": "band gap under pressure", "method": {"name": "r²SCAN, from cells of slightly less and more volume with the shape and atoms relaxed, at 0 K", "program": "dft", "known_error": "In our tests of r²SCAN on nine mostly stiff crystals without moments, the gap's dE/d ln V was on average 1.0 eV from the measured one and its dE/dP 7 meV per GPa, though a soft crystal's error per GPa can be many times that."}, "notes": ["The remaining notes are on the crystal's structure and ground state.", "The gap of an oxide of Zn, Cd, In or tetravalent Sn in r²SCAN is often half the real one."], "caution": "The crystal's structure or ground state is in some doubt; see the notes after the results.", "values": {"gap_slope_with_pressure_meV_per_GPa": 19.6, "gap_slope_with_log_volume_eV": -2.09, "least_direct_gap_slope_with_log_volume_eV": -2.09, "hydrostatic_bulk_modulus_GPa": 106}, "structure": {"cell": {"a": 5.847, "b": 15.05, "c": 5.807}, "sites": [["Ca", "8d", 0.0603, 0.1105, 0.4831], ["In", "4a", 0, 0, 0], ["In", "4c", 0.0748, 0.25, 0.9545], ["O", "4c", 0.4273, 0.25, 0.8801], ["O", "8d", 0.054, 0.6399, 0.8888], ["O", "8d", 0.1995, 0.5298, 0.3038]], "relaxed_in": "r²SCAN", "starting_structure": "a calculated one from the Materials Project"}, "ground_state": {"method": "r²SCAN", "program": "dft", "energy_above_hull_meV_per_atom": 70, "band_gap_eV": 1.84, "magnetic_order": "none"}, "notes_on_the_results": {"notes": ["With 2% less and more volume (steps of 0.02 in ln V), and the shape and atoms relaxed, the pressure changes by +2.23 and −2.02 GPa, which is a bulk modulus of 106 GPa. Each 1% of volume changes a by 0.15%, b by 0.45% and c by 0.40%.", "The r²SCAN gap changes by +45 meV when squeezed and by −38 meV when stretched, so dE/d ln V is −2.09 eV and dE/dP is 19.6 meV per GPa.", "The gap stays direct, so the least direct gap has nearly the same slope.", "The remaining notes are on the crystal's structure and ground state.", "Learned potentials relaxed some other structures of this formula and put them higher, and DFT didn't calculate them, so one may still be lower."]}, "run_times": {"this_property": ["r²SCAN relaxation in a fixed cell, 6 runs (36 atoms, 80 k-points): from 12 s (1 step) to 49 s (4 steps) on 16 vCPUs, summing to 3.3 min.", "r²SCAN single point with band energies, 3 runs (36 atoms, 18 k-points, bands at 32 k-points): 11 to 23 s each on 16 vCPUs, summing to 48 s.", "Together these used 66 vCPU-minutes."]}}